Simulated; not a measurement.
{"formula": "LaTiSn3", "space_group": "P6_3/mmc", "property": "orbital make-up of the electronic states", "method": {"name": "r²SCAN, with Löwdin's projections of the states", "program": "our DFT code", "known_error": "In our tests on 61 crystals, our DFT code and VASP agreed within 0.05 eV on a centre and 1 point on a share nine times in ten, but another choice of orbitals often changes a share by 10 to 60% of itself, and typically moves a centre by 0.1 eV, or by 0.3 for an early metal's d and 0.7 for a metal's p."}, "notes": ["Our DFT code projects the states on free atoms' orbitals, made orthogonal by Löwdin's method, and our own script averages over energy, so counts and shares are approximate.", "A shell's centre is the mean energy of the middle 80% of its filled states, over all its element's atoms, and its marks are the means around their 10% and 90% points. Its count includes its share of the bonds, so a formally empty shell has one too.", "Energies are from the Fermi level, and states are counted down to −12 eV, or −17 for La 5d, Ti 3d, Sn 5s and Sn 5p. A shell may have gaps between its marks, so its centre is a mean and needn't be a level. Weight in a distant band can pull a mark far out, and the centre too.", "Densities of states are of both spins, and are converged to about 5%, except beside narrow peaks and in dips. Those at the Fermi level are averaged over about 0.1 eV, so beside a steep edge they take in its tail.", "The rest of the states lies in shells that aren't named, such as most elements' outer s, or in no orbital, as between the atoms. Most metals' empty p shells aren't projected on, so their neighbours' counts and shares take in part of that weight.", "The d shell of La is wide enough to take in part of the neighbours' states, so its weight in the filled states and at the Fermi level can be too high.", "The f shell of La is empty in the free atom, so its count is mixed in from other states, and its weight in the filled states and at the Fermi level depends much on the projection.", "These states are calculated without spin–orbit coupling, which would split Sn 5p."], "values": {"filled_shells": {"La 5d": {"electrons_per_atom": 2.1, "centre_eV": -2.76, "lower_mark_eV": -7.6, "upper_mark_eV": -0.8}, "La 4f": {"electrons_per_atom": 0.2, "centre_eV": -1.33, "lower_mark_eV": -4.4, "upper_mark_eV": -0.3}, "Ti 3d": {"electrons_per_atom": 3.0, "centre_eV": -1.62, "lower_mark_eV": -4.4, "upper_mark_eV": -0.5}, "Sn 5s": {"electrons_per_atom": 1.4, "centre_eV": -7.69, "lower_mark_eV": -9.8, "upper_mark_eV": -4.7}, "Sn 5p": {"electrons_per_atom": 2.7, "centre_eV": -2.76, "lower_mark_eV": -6.4, "upper_mark_eV": -1.0}}, "states_at_the_fermi_level_per_eV_per_atom": 0.29, "mean_states_per_eV_per_atom_in_ranges_from_the_fermi_level": {"−1.5 to 0 eV": 0.58, "−0.3 to 0 eV": 0.21, "0 to 0.3 eV": 0.44, "0 to 1.5 eV": 0.94}, "shares_at_the_fermi_level_percent": {"Ti 3d": 45, "Sn 5p": 25, "La 5d": 15, "La 4f": 6, "Sn 5s": 4, "the rest": 4}, "states_at_the_fermi_level_per_eV_per_atom_of_its_element": {"La 5d": 0.21, "La 4f": 0.09, "Ti 3d": 0.65, "Sn 5s": 0.02, "Sn 5p": 0.12}}, "structure": {"cell": {"a": 6.905, "c": 6.2}, "sites": [["La", "2c", "1/3", "2/3", 0.25], ["Ti", "2a", 0, 0, 0], ["Sn", "6h", 0.808, 0.616, 0.25]], "relaxed_in": "r²SCAN", "starting_structure": "a calculated one from the Alexandria database"}, "ground_state": {"method": "r²SCAN", "program": "our DFT code", "energy_above_hull_meV_per_atom": 0, "magnetic_order": "none"}, "notes_on_the_results": {"notes": ["Within 1.5 eV of the Fermi level the density of states, per eV and atom and averaged over about 0.1 eV, is highest (3.03) at the upper end of that range. Within 1.5 eV of the Fermi level it is lowest (0.20) at −0.20 eV."]}, "run_times": {"this_property": ["Our DFT code, r²SCAN single point with density of states (10 atoms, 6×6×6 k-mesh, 11×11×11 k-mesh for the density of states): 18 s on 16 vCPUs (AMD EPYC)."]}}